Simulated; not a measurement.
{"formula": "Li3Fe4CrO8", "space_group": "C2/m", "property": "refractive index and optical absorption", "method": {"name": "r²SCAN+U by independent particles, moved to HSE06's gap, without excitons, local fields, phonons or spin–orbit coupling", "program": "dft", "known_error": "We have no test on magnets, and in our tests on 54 other crystals with direct gaps over 1.2 eV, it missed the refractive index measured below the gap by 3% on average."}, "notes": ["In a magnet one shift for all transitions is crude, and those within an ion's own shell, which colour many such crystals, are missing.", "HSE06 can hold up moments and open a false gap in a compound that is really a metal, as many with one d electron or a mixed valence are.", "The onsets share the error of HSE06's gap. In our tests on 44 magnetic insulators of 3d metals, HSE06 missed the measured gap, mostly an edge of absorption, by 0.7 eV on average, and was usually too wide.", "Coordinates of k are in the reciprocal axes of the conventional cell.", "The remaining notes are on the crystal's structure and ground state.", "In our tests on oxides, the gap in r²SCAN with a U missed measured ones by 0.5 eV on average, and was about as often too wide as too narrow.", "r²SCAN+U can choose the wrong magnetic order, or give one to a crystal that really has none."], "caution": "Some of these results are doubtful; see the notes after them.", "structure": {"cell": {"a": 10.256, "b": 5.944, "c": 6.027, "beta": 125.34}, "sites": [["Li", "2a", 0, 0, 0], ["Li", "4e", 0.25, 0.25, 0], ["Fe", "2b", 0, 0.5, 0], ["Fe", "2c", 0, 0, 0.5], ["Fe", "4f", 0.25, 0.25, 0.5], ["Cr", "2d", 0, 0.5, 0.5], ["O", "4i", 0.2564, 0, 0.7393], ["O", "4i", 0.2591, 0, 0.2747], ["O", "8j", 0.0053, 0.2573, 0.2701]], "relaxed_in": "r²SCAN+U (U = 2.5 eV on Fe and 1 eV on Cr)", "starting_structure": "a calculated one from the Alexandria database"}, "values": {"refractive_index_at_long_wavelengths": 2.32, "electronic_permittivity": 5.39, "refractive_index_at_589_nm": 2.22, "refractive_index_at_589_nm_by_polarisation": {"at 5° from a": 2.15, "nearly perpendicular to the ab plane": 2.25, "along b": 2.27}, "birefringence_at_long_wavelengths": 0.447, "birefringence_at_589_nm": 0.128, "abbe_number": null, "onset_of_direct_absorption_at_1_per_μm_eV": 1.02, "onset_above_band_gap_eV": 0.22, "onset_of_direct_absorption_at_10_per_μm_eV": 1.43, "direct_absorption_at_589_nm_per_μm": 0.043, "efficiency_of_an_ideal_solar_cell_0.5_μm_thick_by_direct_absorption_percent": 18.2}, "ground_state": {"method": "r²SCAN+U", "program": "dft", "energy_above_hull_meV_per_atom": 27, "magnetic_order": "ferrimagnetic"}, "notes_on_the_results": {"notes": ["Every transition is moved up by 0.33 eV, which makes the least direct gap 0.80 eV, as in HSE06. That is also its band gap.", "The transition across r²SCAN+U's least direct gap, at the zone-boundary point k = (1, 0, 0), is forbidden or nearly so: its Kane energy 2|p|²/m is under 0.01 eV. No transition at that point up to 3.0 eV higher has a mean Kane energy of 1 eV.", "Some polarisation reaches 1 per μm at 1.01 eV, but from 1.84 to 2.19 eV none does, and only at 2.27 eV do they all. The first polarisation lies along a and the last at 58° from a, 58° apart. In between, the strongest absorption falls back to 0.03 per μm, at 2.07 eV.", "Up to 8 eV, the mean ε₂, smoothed by 0.1 eV, has peaks of 2.8 at 1.4 eV, 1.1 at 2.6 eV and 5.2 at 5.9 eV.", "Light of 589 nm lies above the direct gap, so the index there is the real part of a complex one, which we haven't tested and which can change fast with the wavelength. The mean index rises by 0.1880 from 656 to 486 nm, for an Abbe number of 6.5, which doesn't count, since the crystal absorbs at or near those wavelengths.", "Sunlight (AM1.5G) offers 54.4 mA/cm² above the band gap of 0.80 eV, of which a film 500 nm thick on a mirror, with no reflection at its front, absorbs 38.9. With only the radiative loss of a perfect absorber with that gap, a film's efficiency would be 18.2%.", "A weaker band lies below the main absorption, and the onset at 1 per μm may be either's.", "The remaining notes are on the crystal's structure and ground state.", "The lowest calculated mixture of competing phases rests on the fitted energy of Fe, with which that metal's compounds are usually off by 0.1 eV for each of its atoms, and seldom by over 0.3. Alloys and other metal-rich compounds of Fe are left out in r²SCAN+U, and one of them might lower the mixture."]}, "run_times": {"this_property": ["HSE06 single point with band energies, 2 runs (16 atoms, 48 k-points, bands at 4 k-points, spin-polarised): 58 to 60 s each on 16 vCPUs (Intel Xeon).", "PBEsol+U single point, 2 runs (16 atoms, 16 k-points, spin-polarised): 9 s each on 4 vCPUs (Intel Xeon).", "PBEsol+U search for the lowest filling of the orbitals (16 atoms, 16 k-points, spin-polarised, light settings): 47 s on 4 vCPUs (Intel Xeon).", "r²SCAN+U single point with independent-particle optics (16 atoms, 288 k-points, 144-point k-mesh for the optics, 134 bands, k·p interpolation between the k-points, spin-polarised): 90 s on 16 vCPUs (Intel Xeon).", "r²SCAN+U single point with independent-particle optics (16 atoms, 288 k-points, 1 k-point for the optics, 44 empty bands, spin-polarised): 77 s on 16 vCPUs (Intel Xeon).", "Together these used 80 vCPU-minutes."]}}